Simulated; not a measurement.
{"film": "amorphous In–Ga–Zn oxide (In:Ga:Zn = 1:1:2)", "defect": "one added O", "series": "Added O atoms in amorphous In–Ga–Zn oxide (In:Ga:Zn = 1:1:2), from site to site", "method": "Plane-wave PAW DFT in our DFT code, at the one k-point (¼, ¼, ¼) and at the film's own fixed lattice. r²SCAN found the structures, with the middle of a smooth cutoff at 330 eV in the searches and then at 540 eV. HSE06, DD-PBE0 and HISS are single points at those structures, at 510 eV. DD-PBE0 has 1/ε∞ = 0.28 of exact exchange, by the film's calculated ε∞, and HISS is a double range-separated hybrid. An even number of electrons was relaxed without spin, and then tested for a lower magnetic state in r²SCAN, but in the hybrids only at a peroxide's saddles with a narrow gap. \"HSE06, relaxed\" is no single point, but has each structure converged again in HSE06. At each charge DFT relaxed starting structures about the site. Where a first round of those gave a form of the wanted sort, with an even number of electrons, a learned potential proposed more. The lowest form of that sort was taken, which needn't be the lowest in the cell. Where hops were searched, it then settled, step by step, into any lower minimum that it reaches with its charge kept, either over less than 0.2 eV or, if that minimum is no hop away, by a way no higher than its lowest hop. The film wasn't annealed about it. At −2 the added O is an oxide ion like the rest, and is taken to be the one that is left over when all O are matched to the perfect film's sites by the least movement. At 0 two O are bonded, as a peroxide. The first starts lay within about 3.5 Å of the chosen O, and were followed wherever they relaxed to. The charge −1, which has one hole within 4.2 Å of the added O, was searched from their forms. A single hole counts as trapped if two atoms have at least 0.45 of its spin in r²SCAN, by Hirshfeld's moments. r²SCAN tends to spread a hole, and to distort the film too little about it. It may find none where a hybrid would, and the hybrids' single points may bind one too weakly. That, or a missed form, would make the correlation energy U too low. So a hole was also relaxed in HSE06 directly, with the metals pushed back from one O near the defect, and the spin set there. It began from r²SCAN's lowest minimum, or from the form with no hole, and r²SCAN's starts may include its result. In \"HSE06, relaxed\", levels and comparisons between sites take the lower of the two forms, unless that hole went over 4.2 Å away. Where it's over 0.1 eV the lower, those comparisons leave out the other methods' values that involve this charge, as a film's means always do. They leave out those values in every method where HSE06's hole didn't stay at the defect, and r²SCAN's lies over 0.2 eV above one that spread or went elsewhere. A formation energy has the Fermi level at the same method's conduction edge, counts O from ½O₂ at rest, and has Kumagai and Oba's correction for a charge's images. A level (q/q′) is the Fermi level at which those charges' lowest forms tie. Unless they say otherwise, levels are counted from the same method's conduction edge in the perfect cell, with its atoms at rest, so a positive one is in the band. The valence edge is that cell's highest filled level, and a level under it means that the holes would rather be in the band. Two charges' forms may lie at different places, and what is calculated from both then includes the energy of that move. The edges are from a 2×2×2 mesh through Γ. Electrons that spread over more than a quarter of the atoms are the band's, and give no value. Atoms' charges and spins, lengths and harmonic wavenumbers are r²SCAN's, the last with all but the defect's own atoms held. A free energy adds the ideal gases, those atoms' modes and an O₂'s spin states, less the chosen O's three modes for each O of the film that those atoms include or replace, and no other change in the film's vibrations or edges. To see whether the glass itself had relaxed, each of r²SCAN's forms was undone and relaxed, which can miss a gain. A form one hop away wasn't, and may include one. It's the end of a hop that was recorded, and others may end lower. In, Ga and Zn count as bonded to O, F or N within 2.65, 2.35 and 2.5 Å, and to Cl within 0.35 more. Two anions are bonded within 2.1 Å, or 2.3 with Cl. A metal's count of O leaves out an added O₂. Its bond to O is broken or made if it passes that length by 0.15 Å on both sides. Coordinates are in Å from the middle of the defect's anions, or from the O that has most of a lone hole, as are a form's distances to the chosen site and to other forms. The film's change leaves out any atom that is added or taken out, with its bonds.", "film's_making": "The film is modelled by 8 cubic, periodic and stoichiometric cells of 162 atoms, with no surface and no hydrogen of their own. A learned potential cooled each from a melt, at 30 K/ps from 1,900 to 700 K, at no pressure. Most compositions were cooled more slowly, but those like this one then tend to crystallise. r²SCAN relaxed the cells to zero pressure, though a cube keeps a shear stress of about 1 GPa, and aged them: it put a vacancy (neutral, and +2) or a proton at each O, or a hydride beside each metal atom, relaxed, undid that and relaxed again, and kept any form that was over 0.04 eV lower with no O–O or metal–metal bond. A wider search can still find lower ones. A sputtered or ALD film isn't made so, and its structure may differ.", "known_errors": "At 30 sites of ten such defects in three compositions, r²SCAN's search was repeated with up to twice the starts and other random shakes. Of their 55 forms, 51 kept their energy within 0.05 eV. The other four differed by 0.3 to 0.5 eV (20 to 35% of r²SCAN's mean gap), two each way, so a search can miss a lower form. In cells four times as large, relaxed again in r²SCAN at the lower cutoff and with no new search, 55 formation energies moved by 0.13 eV, and 39 levels by 0.12 (root mean squares; both about 9% of that gap). Those of charged added O, of two holes and of two trapped electrons moved by up to 0.5. At the same structures, 16 r²SCAN levels differed in VASP by 0.04 eV, and 47 formation energies by 0.08 (root mean squares; 3 and 6% of that gap). From each method's conduction edge, 27 two-electron levels of added O, and of N, F or Cl in an O's place, lay on average 0.60 eV higher in r²SCAN than in the RPA with G₀W₀'s edge, and 0.42 higher in HSE06 (20 and 14% of G₀W₀'s gap). DD-PBE0's and HISS's differed from the RPA's by 2 and 4% of it (root mean squares).", "lab_check": "No energy or level of this defect in an amorphous film was compared with a measurement, so those and their trends with composition are unchecked. We found no sound measured energy of a peroxide of In, Ga or Zn. In crystals, the enthalpies of making Li₂O₂, SrO₂ and BaO₂ from their metals' oxides and O₂ were compared with measured ones, at 298 K and with r²SCAN's harmonic modes. HSE06's were too high by 0.29 eV for each added O (a root mean square; 49% of their size), which misses our bar of 0.2 eV, DD-PBE0's by 49%, HISS's by 41% and r²SCAN's by 27%. HSE06's changes between metals were off by 17% of the measured changes, within our bar of 50%. HSE06's gap of amorphous InGaZnO₄ is 21% under measured ones, and DD-PBE0's and HISS's are 8 to 9% over.", "cell": {"atoms": "In18 Ga18 Zn36 O90", "side_Å": 12.83, "film's_density_g/cm³": 5.67}, "site": "cell 5, site 159, an O that was chosen at random, apart from its cell's others", "cell's_gap_eV": {"r²SCAN": 1.43, "HSE06": 2.56, "DD-PBE0": 3.55, "HISS": 3.47, "HSE06, relaxed": 2.6}, "calculated_static_permittivity_in_the_correction": 11.5, "charges": [{"charge": "0", "starting_structures": "51", "it_is": "a peroxide ion", "bonds": ["O–O at 1.483 Å"], "its_anions": [{"atom": "O", "its_metals_(and_how_many_O_each_has)": "Ga at 1.90 Å (4 O), In at 2.47 Å (6 O)", "Bader_charge_e": -0.72}, {"atom": "O", "its_metals_(and_how_many_O_each_has)": "Ga at 1.89 Å (4 O), Zn at 2.03 Å (4 O)", "Bader_charge_e": -0.72}], "from_the_chosen_site_Å": 3.36, "film's_change": {"furthest_move": "O by 0.74 Å", "move_over_0.5_Å": "1 O", "bonds_broken": "1 Ga–O", "bonds_made": "1 Zn–O"}, "atoms_within_3.5_Å_xyz": "O 0.53 -0.51 0.05; O -0.53 0.51 -0.05; Ga -1.98 -0.66 0.23; Ga 1.65 0.02 1.50; Zn -0.10 2.18 -1.12; O -1.70 -1.99 -0.97; In 0.22 -2.24 -1.68; O 0.56 0.37 2.93; O -2.01 -1.15 1.97; O 2.54 1.57 1.07; O 1.42 1.75 -2.36; O -0.12 -0.61 -3.24; O 2.20 -1.48 -1.98; O 1.14 -3.19 -0.06; Ga 1.62 0.04 -2.99; Ga -0.69 -0.93 3.21; O 0.17 3.39 0.37", "its_own_atoms'_wavenumbers_cm⁻¹": [891, 576, 502, 278, 206, 182], "formation_energy_eV": {"r²SCAN": 0.78, "HSE06": 0.96, "DD-PBE0": 0.95, "HISS": 0.9, "HSE06, relaxed": 0.95}, "to_add_for_a_free_energy_eV": {"against": "0.2 bar of O₂"}}, {"charge": "−1", "starting_structures": "9, of which 8 trapped their charge on other atoms", "its_anions": [{"atom": "O", "its_metals_(and_how_many_O_each_has)": "Ga at 1.90 Å (5 O), Zn at 2.07 Å (5 O), Ga at 2.14 Å (5 O), In at 2.48 Å (6 O)", "Bader_charge_e": -1.1, "spin": 0.38}], "atoms_with_at_least_0.1_of_the_hole's_spin": [{"atom": "O", "its_metals_(and_how_many_O_each_has)": "Ga at 1.90 Å (5 O), Zn at 2.07 Å (5 O), Ga at 2.14 Å (5 O), In at 2.48 Å (6 O)", "Bader_charge_e": -1.1, "spin": 0.38, "is_the_defect's_own_atom": true}, {"atom": "O", "its_metals_(and_how_many_O_each_has)": "Ga at 1.88 Å (5 O), Zn at 1.94 Å (4 O), Ga at 2.10 Å (5 O)", "Bader_charge_e": -1.11, "spin": 0.34, "from_the_first_Å": 2.22, "is_the_defect's_own_atom": false}, {"atom": "O", "its_metals_(and_how_many_O_each_has)": "Zn at 2.03 Å (5 O), In at 2.08 Å (5 O), In at 2.10 Å (6 O), In at 2.36 Å (7 O)", "Bader_charge_e": -1.22, "spin": 0.11, "from_the_first_Å": 2.39, "is_the_defect's_own_atom": false}], "from_the_chosen_site_Å": 4.77, "film's_change": {"furthest_move": "O by 0.70 Å", "move_over_0.5_Å": "1 O", "bonds_made": "1 Zn–O"}, "atoms_within_3.5_Å_xyz": "O 0.00 0.00 0.00; Ga 1.05 1.43 0.69; Zn 0.00 -1.89 0.84; Ga -1.95 0.81 -0.36; O -0.58 2.10 -0.47; O 1.05 -1.95 -0.90; In -0.06 -0.88 -2.32; O -1.99 -0.43 -1.75; O -2.35 0.33 1.37; Ga -0.98 0.39 2.56; O 2.62 0.35 1.02; O 0.30 1.69 2.38; O -0.05 -1.18 2.70; O 1.84 0.04 -2.61; In 3.13 -0.87 -0.65", "formation_energy_eV": {"r²SCAN": 0.74, "HSE06": 1.06, "DD-PBE0": 0.67, "HISS": 0.8, "HSE06, relaxed": 0.98}, "of_which_the_images'_correction_in_r²SCAN_eV": 0.13, "the_hole_as_it_relaxed_in_HSE06_directly,_with_that_method's_lengths_and_spins": {"its_anions": [{"atom": "O", "its_metals_(and_how_many_O_each_has)": "Ga at 2.00 Å (5 O), In at 2.12 Å (5 O), Zn at 2.37 Å (5 O), Zn at 2.43 Å (5 O)", "spin": 0.52}], "atoms_with_at_least_0.1_of_the_hole's_spin": [{"atom": "O", "its_metals_(and_how_many_O_each_has)": "Ga at 2.00 Å (5 O), In at 2.12 Å (5 O), Zn at 2.37 Å (5 O), Zn at 2.43 Å (5 O)", "spin": 0.52, "is_the_defect's_own_atom": true}, {"atom": "O", "its_metals_(and_how_many_O_each_has)": "Ga at 1.84 Å (4 O), Ga at 1.92 Å (5 O), Zn at 2.08 Å (5 O)", "spin": 0.33, "from_the_first_Å": 2.2, "is_the_defect's_own_atom": false}], "from_the_chosen_site_Å": 4.6, "from_the_other_charges'_forms_Å": {"0": 3.3, "−2": 0.2}, "film's_change": {"furthest_move": "Zn by 1.06 Å", "move_over_0.5_Å": "1 Zn, 3 O and 1 Ga", "bonds_broken": "1 In–O, 1 Ga–O and 1 Zn–O", "bonds_made": "1 Ga–O and 2 Zn–O"}, "formation_energy_eV": {"HSE06, relaxed": 1.01}}}, {"charge": "−2", "starting_structures": "48", "it_is": "an oxide ion", "its_anions": [{"atom": "O", "its_metals_(and_how_many_O_each_has)": "Ga at 1.96 Å (5 O), Zn at 1.96 Å (3 O), In at 2.10 Å (6 O), Zn at 2.37 Å (5 O)", "Bader_charge_e": -1.3}], "from_the_chosen_site_Å": 4.5, "film's_change": {"furthest_move": "O by 1.08 Å", "move_over_0.5_Å": "2 O, 2 Zn and 1 Ga", "bonds_broken": "1 In–O, 1 Ga–O and 3 Zn–O", "bonds_made": "1 Ga–O and 3 Zn–O"}, "atoms_within_3.5_Å_xyz": "O 0.00 0.00 0.00; Ga 1.39 -1.21 0.65; Zn 0.52 1.71 0.81; In -1.53 -0.99 1.06; Zn -1.36 1.47 -1.25; Ga 0.51 -0.88 -2.16; O 0.86 -2.17 -0.92; O 0.38 -1.16 2.27; O -1.17 -0.11 -2.43; O -2.31 1.33 0.42; O 0.05 2.64 -0.72; O 2.72 0.17 0.50; O 2.22 -0.07 -2.41; O 1.42 1.88 2.46; O -1.03 -3.10 1.11", "its_own_atoms'_wavenumbers_cm⁻¹": [546, 475, 411], "formation_energy_eV": {"r²SCAN": -0.41, "HSE06": -0.6, "DD-PBE0": -1.47, "HISS": -1.53}, "of_which_the_images'_correction_in_r²SCAN_eV": 0.4, "to_add_for_a_free_energy_eV": {"against": "0.2 bar of O₂", "100 °C": 0.4}}], "between_the_charges'_forms_in_r²SCAN_Å": {"0 and −1": 1.6, "0 and −2": 3.3, "−1 and −2": 3.5}, "levels_from_the_conduction_edge_eV": {"(0/−2)": {"r²SCAN": -0.59, "HSE06": -0.78, "DD-PBE0": -1.21, "HISS": -1.21}, "(0/−1)": {"r²SCAN": -0.03, "HSE06": 0.1, "DD-PBE0": -0.28, "HISS": -0.09, "HSE06, relaxed": 0.02}, "(−1/−2)": {"r²SCAN": -1.15, "HSE06": -1.66, "DD-PBE0": -2.13, "HISS": -2.33}}, "those_levels_over_the_valence_edge_eV": {"(0/−2)": {"r²SCAN": 0.83, "HSE06": 1.78, "DD-PBE0": 2.34, "HISS": 2.26}, "(0/−1)": {"r²SCAN": 1.4, "HSE06": 2.66, "DD-PBE0": 3.26, "HISS": 3.38, "HSE06, relaxed": 2.62}, "(−1/−2)": {"r²SCAN": 0.27, "HSE06": 0.9, "DD-PBE0": 1.42, "HISS": 1.14}}, "correlation_energy_U,_the_second_electron's_level_less_the_first's_eV": {"r²SCAN": -1.12, "HSE06": -1.75, "DD-PBE0": -1.85, "HISS": -2.24}, "stablest_of_these_charges_at_the_conduction_edge,_before_any_hop": {"r²SCAN": "−2", "HSE06": "−2", "DD-PBE0": "−2", "HISS": "−2"}, "those_methods_agree_on_it": true, "repeats": [{"method": "Exact exchange with RPA correlation in our DFT code, on r²SCAN's orbitals, with a screening cutoff of 200 eV and at the same k-point and structures. The program warns of so coarse a mesh, but in one InGaZnO₄ cell a 2×2×2 one moved a level and two barriers of vacancies or H by under 0.01 eV (about 1% of a barrier). The gap and the edge are G₀W₀'s, on r²SCAN, with a 2×2×2 mesh and a screening cutoff of 100 eV, and the images' correction is r²SCAN's.", "cell's_gap_eV": 3.01, "level_(0/−2)_from_the_conduction_edge_eV": -1.2}], "notes": ["At charge −2, relaxing in HSE06 led to another structure, with a move of 0.7 Å, so that has no value.", "At charge −2, the film doesn't go back once the defect is undone, but in r²SCAN stays 0.05 eV over where it began.", "At charge −1, r²SCAN's search also reached a form that is 0.27 eV lower, but isn't counted, as it traps its charge on other atoms."], "note_on_the_runs": "A run of rough relaxations has up to four, with the time of all and the steps of the longest.", "run_times": ["rough r²SCAN relaxations of a search, in our DFT code, 39 runs (162 to 163 atoms): 171 to 2,346 s each on 4 vCPUs (AMD EPYC, Intel Xeon).", "relaxations with a learned potential, and not DFT, 2 runs (163 atoms): 5 to 8 s each on one shared H100.", "r²SCAN relaxation and single point, in our DFT code, 5 runs (162 to 163 atoms): 199 to 506 s each on 8 vCPUs (AMD EPYC, Intel Xeon).", "single points in HSE06, DD-PBE0, HISS, with the search for lower states, in our DFT code, 3 runs (163 atoms): 45 to 125 s each on one H100.", "HSE06 relaxation and single point, in our DFT code, 4 runs (163 atoms): 30 to 72 s each on one H100.", "r²SCAN force constants by finite differences, in our DFT code, 3 runs (162 to 163 atoms): 204 to 331 s each on 8 vCPUs (AMD EPYC).", "the molecule O₂ in each method, in our DFT code (2 atoms): 54 s on one H200.", "single point with r²SCAN, then GW, in our DFT code (162 atoms): 43 s on one H100.", "single point with r²SCAN, then the RPA, in our DFT code, 2 runs (163 atoms): 90 to 92 s each on one H100.", "rough r²SCAN relaxations of a search, in our DFT code (162 atoms): 54 s on 8 vCPUs (AMD EPYC).", "single points in HSE06, DD-PBE0, HISS, with the search for lower states, in our DFT code (162 atoms): 36 s on one H200.", "HSE06 relaxation and single point, in our DFT code (162 atoms): 22 s on one H200.", "single points in r²SCAN, HSE06, DD-PBE0, HISS, with the search for lower states, in our DFT code (162 atoms): 134 s on one H200.", "single points in HSE06, with the search for lower states, in our DFT code (162 atoms): 33 s on one H200."]}